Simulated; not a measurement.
{"material": "P6/mmm TaB₂(10-12) on I4/mmm TaNi₂(001)", "family": "joints between two conductors", "design": {"substrate": "TaNi2", "film": "TaB2", "fit": 1}, "method": "One abrupt interface between two stoichiometric slabs in vacuum, at 0 K, with the film strained to the substrate. Indices are on the axes of each space group's standard setting. Each crystal was relaxed beforehand in r²SCAN+rVV10 in VASP. The learned potential PET-MAD ranked its faces and endings, and with D3 chose the arrangement, and but for magnetic metals and some other magnets set the film's thinning and inner displacements and each slab's far face, which DFT holds as they are. r²SCAN+rVV10 in our DFT code (PAW, 480 eV, dipole correction) relaxed up to 6 Å on each side of the interface, and the same atoms of each slab alone, for up to three pairs of endings. The values are those of the pair with the highest work of separation less the cost of its two cuts, which is the potential's less what the bare slabs gain in DFT.", "check_against_measurements": {"summary": "The works were compared with published values for 30 pairs. The 6 pairs of solid elements, whose values rest on estimated surface energies, were 0.27 J/m² off (root mean square), but the 24 of a metal on a carbide, nitride or boride, mostly measured as liquid drops and then raised by 28% (the median by which the solid metals' calculated surface energies exceed their liquids' measured surface tensions), were 1.3 J/m² too high on average, and their differences hardly beat predicting none (1.15 against 1.26 J/m²). The work functions of 41 faces, nearly all of elements, were 0.31 eV off, and 0.11 eV too low on average. Works between other compounds, and the distance, are unchecked. About a fifth of the library was added after this comparison: most of its magnets, ordered alloys and semimetals, every crystal of over 24 atoms, and those with Pr, Nd or a noble gas.", "properties": {"work of separation": {"bar": "missed, with an error in a change of 1.18 J/m², against a bar of 0.45 and 1.44 for predicting no change", "least_change_taken_as_resolved": "1.45 J/m²"}, "contact potential": {"bar": "missed, with an error in a change of 0.41 eV, against a bar of 0.30 and 0.82 for predicting no change", "least_change_taken_as_resolved": "0.45 eV"}}}, "warnings": ["Nothing tests how far the two crystals would react in time, or whether this interface could be grown. Other faces, endings or oxygen contents can give very different values."], "substrate": {"formula": "TaNi2", "space_group": "I4/mmm", "lattice_lengths_A": [3.135, 3.135, 7.807], "face": "(001)", "cells_in_the_ending": 1, "outer_planes_before_relaxing": "Ni, Ta at 1.3 Å, Ni at 2.6 Å", "on_the_relaxed_bare_face": "each element's outermost atom lies at a depth of 0.0 Å for Ni and 1.2 Å for Ta", "bare_work_function_eV": 5.23}, "film": {"formula": "TaB2", "space_group": "P6/mmm", "lattice_lengths_A": [3.082, 3.082, 3.31], "face": "(10-12)", "cells_in_the_ending": 1, "outer_planes_before_relaxing": "B, B at 0.5 Å, Ta at 0.9 Å, B at 1.4 Å", "on_the_relaxed_bare_face": "each element's outermost atom lies at a depth of 0.0 Å for B and 0.8 Å for Ta", "note": "The lattice lengths are the unstrained crystal's, and the bare levels the strained film's.", "bare_work_function_eV": 5.01}, "fit": "1 cell of TaB₂(10-12) on 2 of TaNi₂(001), with [1-210] along [010], in 19.7 Å² and 42 atoms; the film is strained by +1.7% and −0.2% in the plane and −0.3% along its normal", "values": {"work_of_separation_J_per_m2": 5.1, "shortest_distance_across_A": 2.03, "contact_potential_eV": -0.22}, "standard_errors": {}, "definitions": {"work_of_separation_J_per_m2": "The energy to part the interface into two relaxed slabs, with the film still strained.", "shortest_distance_across_A": "The shortest distance between an atom of the substrate and one of the film.", "contact_potential_eV": "The film's work function less the substrate's, on the bare faces that join."}, "search": ["the learned potential PET-MAD, with D3's dispersion, relaxed 32 placings of 2 pairs of endings, and has a work of separation of 5.42 J/m² for this one", "TaNi₂ ends, before relaxing and in one cell of its face, in Ni, Ta at 1.3 Å, Ni at 2.6 Å", "TaB₂ ends, before relaxing and in one cell of its face, in B, B at 0.5 Å, Ta at 0.9 Å, B at 1.4 Å"], "other_endings": ["in the same DFT with TaB₂ ending in Ta, B at 0.5 Å, B at 0.9 Å, Ta at 1.4 Å, which ranks 0.16 J/m² behind: contact potential −1.16 eV and work of separation 4.93 J/m², with a bare work function of 4.07 eV for TaB₂ and B–Ni nearest across (its joined cell's furthest atom, of Ni, moved 0.33 Å)"], "bonding": "shortest distance across 2.03 Å (B–Ni, the film's atom first); contacts within 1.17 times their covalent radii and 0.7 Å of both atoms' shortest: B–Ni 35.6 per nm² at 2.03–2.18 Å, B–Ta 15.3 per nm² at 2.42–2.45 Å, Ta–Ni 10.2 per nm² at 2.57 Å", "structure": {"cell_A": [[3.135, 0.0, 0.0], [0.0, 6.27, 0.0], [0.0, 0.0, 35.84]], "symbols": "Ni Ta Ni Ni Ta Ni Ni Ta Ni Ni Ta Ni Ni Ta Ni Ni Ta Ni Ta B B Ta B B Ta B B Ta B B Ta B B Ta B B Ta B B Ta B B", "substrate_atoms": 18, "positions_from_the_learned_potential_A": [[1.56, 1.57, 7.08], [3.13, 6.27, 8.3], [1.57, 1.57, 9.66], [3.13, 0.0, 10.92], [1.57, 1.57, 12.23], [0.0, 3.14, 13.53], [1.56, 1.64, 14.81], [0.0, 6.21, 16.03], [1.57, 1.34, 17.22], [1.56, 4.7, 7.08], [3.13, 3.13, 8.3], [1.57, 4.7, 9.66], [3.13, 3.14, 10.92], [1.57, 4.7, 12.23], [3.13, 6.27, 13.51], [1.57, 4.62, 14.84], [0.0, 3.18, 16.35], [1.56, 5.21, 18.07], [1.57, 4.9, 28.76], [1.57, 0.96, 28.43], [0.0, 0.29, 28.36], [0.0, 2.54, 27.51], [0.0, 4.95, 27.07], [1.57, 4.16, 26.61], [1.57, 0.27, 26.13], [1.57, 2.63, 25.68], [0.0, 1.86, 25.23], [0.0, 4.24, 24.78], [0.0, 0.35, 24.3], [1.57, 5.86, 23.83], [1.57, 1.98, 23.36], [1.57, 4.36, 22.9], [0.0, 3.61, 22.44], [0.0, 5.98, 21.96], [0.0, 2.08, 21.51], [1.57, 1.32, 21.04], [1.57, 3.7, 20.58], [1.57, 6.07, 20.09], [0.0, 5.32, 19.64], [0.0, 1.43, 19.25], [0.0, 3.81, 18.7], [1.57, 3.09, 18.24]], "relaxed_positions_A": [[1.56, 1.57, 7.08], [3.13, 6.27, 8.3], [1.57, 1.57, 9.66], [3.13, 0.0, 10.92], [1.57, 1.57, 12.23], [0.0, 3.13, 13.53], [1.57, 1.63, 14.82], [0.0, 6.18, 16.01], [1.57, 1.32, 17.21], [1.56, 4.7, 7.08], [3.13, 3.13, 8.3], [1.57, 4.7, 9.66], [3.13, 3.14, 10.92], [1.57, 4.7, 12.23], [3.13, 6.27, 13.52], [1.57, 4.62, 14.81], [0.0, 3.21, 16.35], [1.57, 5.22, 18.16], [1.57, 4.93, 28.78], [1.57, 1.0, 28.45], [-0.0, 0.33, 28.38], [0.0, 2.58, 27.53], [0.0, 4.98, 27.08], [1.57, 4.2, 26.63], [1.57, 0.3, 26.15], [1.57, 2.67, 25.7], [0.0, 1.9, 25.25], [0.0, 4.28, 24.8], [0.0, 0.38, 24.31], [1.57, 5.9, 23.85], [1.57, 2.01, 23.38], [1.57, 4.38, 22.92], [0.0, 3.62, 22.45], [0.0, 6.0, 22.0], [0.0, 2.1, 21.5], [1.57, 1.34, 21.04], [1.57, 3.71, 20.58], [1.57, 6.08, 20.11], [0.0, 5.33, 19.67], [0.0, 1.44, 19.25], [0.0, 3.82, 18.69], [1.57, 3.08, 18.23]], "largest_force_eV_per_A": 0.022}, "run_times": ["structure search with the learned potential PET-MAD and D3 (42 atoms): 144 s on 16 vCPUs (AMD EPYC).", "r²SCAN+rVV10 relaxation of a slab in our DFT code, 5 runs (18 to 42 atoms): 42 to 156 s each on 16 vCPUs (Intel Xeon).", "r²SCAN+rVV10 single point of a slab in our DFT code, 5 runs (18 to 42 atoms): 21 to 123 s each on 16 vCPUs (Intel Xeon)."]}